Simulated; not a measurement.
{"formula": "Rb3Ge2TaO8", "space_group": "P-3m1", "property": "refractive index and optical absorption", "method": {"name": "r²SCAN by independent particles, moved to HSE06's gap, without excitons, local fields, phonons or spin–orbit coupling", "program": "dft", "known_error": "In our tests on 54 crystals with direct gaps over 1.2 eV, it missed the refractive index measured below the gap by 3% on average, while Abbe numbers were about a quarter too high, and absorption near the edge was often only half the measured."}, "notes": ["The onsets share the error of HSE06's gap. In our tests on 35 oxides of early transition metals to which it gave over 4 eV, HSE06's gap was always wider than the measured one, mostly an edge of absorption, by 1.0 eV on average.", "The remaining notes are on the crystal's structure and ground state.", "In a wide-gap oxide of Ti, V, Nb, Ta, Mo or W, the gap in r²SCAN is typically 0 to 15% below the measured edge of absorption, by our tests."], "structure": {"cell": {"a": 5.645, "c": 8.358}, "sites": [["Rb", "1a", 0, 0, 0], ["Rb", "2d", "1/3", "2/3", 0.2324], ["Ge", "2d", "1/3", "2/3", 0.7117], ["Ta", "1b", 0, 0, 0.5], ["O", "2d", "1/3", "2/3", 0.9144], ["O", "6i", 0.1642, 0.8358, 0.6373]], "relaxed_in": "r²SCAN", "starting_structure": "a calculated one from the Alexandria database"}, "values": {"refractive_index_at_long_wavelengths": 1.76, "electronic_permittivity": 3.08, "refractive_index_at_589_nm": 1.78, "birefringence_at_long_wavelengths": 0.003, "birefringence_at_589_nm": 0.004, "abbe_number": 41, "onset_of_direct_absorption_at_1_per_μm_eV": 5.43, "onset_above_band_gap_eV": 0.51, "onset_of_direct_absorption_at_10_per_μm_eV": 6.0, "direct_absorption_at_589_nm_per_μm": 0, "efficiency_of_an_ideal_solar_cell_0.5_μm_thick_by_direct_absorption_percent": 0.0}, "ground_state": {"method": "r²SCAN", "program": "dft", "energy_above_hull_meV_per_atom": 30, "magnetic_order": "none"}, "notes_on_the_results": {"notes": ["Every transition is moved up by 1.12 eV, which makes the least direct gap 5.05 eV, as in HSE06. The band gap in HSE06 is 4.92 eV, and without phonons nothing is absorbed between the two.", "The transition across r²SCAN's least direct gap, at A, is forbidden or nearly so: its Kane energy 2|p|²/m is under 0.01 eV. The first transition at that point whose mean Kane energy is 1 eV or more lies 1.40 eV higher.", "Direct absorption that is under 1 per μm, but can still matter in a thick piece, begins at the least direct gap of 5.05 eV.", "Up to 12 eV, the mean ε₂, smoothed by 0.1 eV, has peaks of 4.8 at 6.9 eV and 2.3 at 10.9 eV."]}, "run_times": {"this_property": ["HSE06 single point with band energies (14 atoms, 36 k-points, bands at 3 k-points): 32 s on 16 vCPUs (Intel Xeon).", "r²SCAN single point with independent-particle optics (14 atoms, 100 k-points, 111 bands, k·p interpolation between the k-points): 55 s on 4 vCPUs (Intel Xeon).", "r²SCAN single point with independent-particle optics (14 atoms, 100 k-points, 1 k-point for the optics, 32 empty bands): 24 s on 4 vCPUs (Intel Xeon).", "Together these used 14 vCPU-minutes."]}}